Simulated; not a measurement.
{"material": "amorphous Zr₀.₈Al₀.₂O₁.₃₈N₀.₃₅ on Ge", "family": "amorphous insulators on silicon, germanium and other cubic channels", "design": {"channel": "Ge", "host": "Zr", "guest": "Al", "share": 0.2, "nitrogen": 0.2}, "what": "one cell of amorphous Zr₀.₈Al₀.₂O₁.₃₈N₀.₃₅", "formula": "Al8Zr32N14O55", "method": "Quenched from the melt with the learned potential PET-MAD, which also gave the vibrations, and relaxed with its cell in r²SCAN (our DFT code). The gap with vibrations is from one snapshot, so its difference from the gap at rest is noisy. A gap is at Γ. It passes over one filled level for every 20 anions, and up to as many empty ones that are spread over fewer than ten atoms. The optical permittivity is from r²SCAN in VASP.", "check_against_measurements": {"summary": "This method failed its check, against internal photoemission from one group on 12 channels and photoemission from seven groups on silicon. Between channels, a change in the insulator's conduction edge over the channel's valence edge was 0.68 eV off (root mean square), where 0.5 was allowed and predicting no change gives 0.70. A change of insulator was 0.69 eV off for electrons, against 0.64, and 0.87 for holes, against 0.92. Without silica, both were about twice as far off as predicting no change. Against internal photoemission, the conduction edges of insulators other than silica lay 0.5 eV too low on silicon, on average, and 0.5 eV too high on germanium. Barriers for holes were 0.7 eV too high on average, and Al₂O₃'s and HfO₂'s on silicon 0.9 to 2.3 eV too high. Nine of the alloy channels weren't compared, SiGe among them. The channel's gap, which the barrier for electrons subtracts, is unchecked, as are the density, the permittivity and the bonds.", "properties": {}}, "caveats": ["By our own rule, a cell is partly crystallised if its cations' strongest Bragg peak is over half a perfect crystal's. Glassy ones have 0.15 to 0.4 of it, and some lie between.", "The hybrid's gaps of these glasses can miss those of real films by about 2 eV either way. Silica's is 9.9 eV against a measured 8.9 (Afanas'ev and Stesmans, 2000)."], "quench_ps": 13.8, "partly_crystallised": false, "density_g_cm3": 4.972, "optical_permittivity_zz": 4.721, "gap_ev": {"r2scan": 3.486, "hse06": 4.359, "dielectric_dependent_pbe0": 4.797, "dielectric_dependent_pbe0_with_vibrations": 4.54}, "cations": {"Al": {"anions_around": 4.25, "median_bond_angstrom": 1.809}, "Zr": {"anions_around": 6.25, "median_bond_angstrom": 2.143}}, "largest_force_left_ev_angstrom": 0.031, "structure_from_learned_potential": {"lattice_angstrom": [[11.197, 0.0, 0.0], [0.0, 11.197, 0.0], [0.0, 0.0, 11.197]], "sites_fractional": [["O", 0.4336, 0.5237, 0.8817], ["O", 0.1036, 0.4769, 0.2255], ["O", 0.2812, 0.2749, 0.5153], ["O", 0.0423, 0.3788, 0.5255], ["N", 0.1843, 0.5586, 0.4352], ["O", 0.8305, 0.9306, 0.7209], ["Zr", 0.296, 0.6494, 0.9524], ["Zr", 0.4332, 0.7612, 0.1759], ["Zr", 0.9347, 0.841, 0.2849], ["O", 0.5414, 0.9159, 0.7136], ["Zr", 0.765, 0.2528, 0.2835], ["O", 0.4188, 0.0348, 0.8991], ["N", 0.7958, 0.3755, 0.6152], ["Zr", 0.4525, 0.2978, 0.1952], ["Zr", 0.8571, 0.379, 0.9647], ["O", 0.3597, 0.4392, 0.6837], ["Zr", 0.28, 0.5119, 0.2733], ["Zr", 0.3644, 0.3487, 0.8533], ["N", 0.0422, 0.2889, 0.9729], ["O", 0.4715, 0.6864, 0.0234], ["Al", 0.8829, 0.7615, 0.5511], ["Zr", 0.1956, 0.73, 0.5176], ["Zr", 0.969, 0.126, 0.1037], ["O", 0.7191, 0.5021, 0.9676], ["N", 0.8813, 0.0271, 0.2379], ["N", 0.9039, 0.0121, 0.9818], ["Zr", 0.3008, 0.0339, 0.0414], ["O", 0.9403, 0.6455, 0.253], ["O", 0.5676, 0.8904, 0.1688], ["N", 0.2224, 0.4662, 0.9633], ["Al", 0.0984, 0.4184, 0.8671], ["O", 0.2196, 0.9074, 0.6301], ["O", 0.7412, 0.7583, 0.9481], ["O", 0.1059, 0.8224, 0.3633], ["Zr", 0.5351, 0.0317, 0.2818], ["O", 0.262, 0.869, 0.9526], ["Al", 0.5638, 0.5161, 0.3126], ["N", 0.5343, 0.9254, 0.4422], ["O", 0.5412, 0.2451, 0.5609], ["Al", 0.4311, 0.2923, 0.4629], ["N", 0.8484, 0.8787, 0.4458], ["O", 0.7391, 0.2581, 0.873], ["O", 0.1637, 0.0398, 0.8151], ["Zr", 0.7364, 0.5505, 0.5949], ["Zr", 0.7406, 0.9554, 0.0801], ["Zr", 0.3563, 0.9242, 0.7698], ["Al", 0.1912, 0.3277, 0.0541], ["O", 0.2725, 0.3321, 0.1907], ["O", 0.1087, 0.6775, 0.935], ["O", 0.6023, 0.4799, 0.7087], ["Zr", 0.4578, 0.5955, 0.7105], ["N", 0.503, 0.329, 0.0178], ["Zr", 0.5038, 0.7486, 0.4748], ["Zr", 0.5499, 0.5045, 0.0272], ["O", 0.3285, 0.912, 0.1888], ["O", 0.8662, 0.3904, 0.3324], ["O", 0.6284, 0.5781, 0.4501], ["O", 0.6188, 0.3563, 0.2791], ["O", 0.6756, 0.0992, 0.3791], ["O", 0.4739, 0.66, 0.3172], ["O", 0.8699, 0.1751, 0.4369], ["O", 0.387, 0.0633, 0.6356], ["Zr", 0.0743, 0.6227, 0.1158], ["Al", 0.8198, 0.0302, 0.3963], ["O", 0.148, 0.5915, 0.6778], ["O", 0.8894, 0.6132, 0.4867], ["O", 0.4467, 0.1827, 0.3478], ["O", 0.9652, 0.4852, 0.823], ["O", 0.0698, 0.0931, 0.5531], ["Zr", 0.8091, 0.0832, 0.8248], ["O", 0.9264, 0.5337, 0.0493], ["Al", 0.236, 0.8989, 0.3167], ["Zr", 0.5592, 0.0471, 0.5814], ["O", 0.7087, 0.1249, 0.6652], ["O", 0.4499, 0.4876, 0.1815], ["Zr", 0.9868, 0.5069, 0.3751], ["O", 0.4234, 0.4287, 0.3862], ["O", 0.4996, 0.239, 0.805], ["O", 0.6601, 0.1158, 0.1453], ["O", 0.1714, 0.3199, 0.7619], ["Zr", 0.2038, 0.4403, 0.5803], ["O", 0.654, 0.5782, 0.1811], ["N", 0.1278, 0.0441, 0.0845], ["Zr", 0.0414, 0.9696, 0.687], ["N", 0.2623, 0.6557, 0.1482], ["Zr", 0.0749, 0.8953, 0.9771], ["O", 0.7905, 0.8051, 0.175], ["O", 0.0313, 0.7826, 0.6009], ["O", 0.269, 0.2192, 0.9589], ["O", 0.3693, 0.6667, 0.5706], ["O", 0.0178, 0.8398, 0.8162], ["Zr", 0.2425, 0.0945, 0.5253], ["Zr", 0.7035, 0.8174, 0.7797], ["Zr", 0.5553, 0.1469, 0.9624], ["Zr", 0.7878, 0.6461, 0.0907], ["O", 0.3696, 0.7368, 0.7977], ["Al", 0.1057, 0.1881, 0.8422], ["N", 0.8261, 0.6904, 0.697], ["O", 0.3252, 0.8063, 0.4086], ["O", 0.2401, 0.0442, 0.3644], ["O", 0.0309, 0.8022, 0.1197], ["O", 0.4401, 0.1205, 0.1227], ["Zr", 0.6502, 0.3007, 0.6991], ["Zr", 0.0043, 0.6638, 0.7649], ["O", 0.8421, 0.2782, 0.116], ["N", 0.967, 0.1549, 0.749], ["Zr", 0.9288, 0.2513, 0.5867], ["N", 0.6658, 0.0035, 0.9172], ["O", 0.5954, 0.7052, 0.646]]}, "structure_after_r2scan": {"lattice_angstrom": [[11.451, 0.106, -0.161], [0.106, 10.925, 0.1], [-0.161, 0.1, 11.247]], "sites_fractional": [["O", 0.435, 0.5185, 0.8816], ["O", 0.1044, 0.4837, 0.2366], ["O", 0.2806, 0.272, 0.5074], ["O", 0.0386, 0.3809, 0.5241], ["N", 0.1853, 0.5603, 0.446], ["O", 0.8074, 0.9273, 0.7233], ["Zr", 0.2909, 0.6477, 0.9527], ["Zr", 0.4557, 0.7525, 0.1693], ["Zr", 0.9437, 0.8452, 0.2878], ["O", 0.5333, 0.9142, 0.7238], ["Zr", 0.7677, 0.2612, 0.2722], ["O", 0.4196, 0.0237, 0.9066], ["N", 0.7902, 0.3768, 0.6126], ["Zr", 0.4462, 0.2973, 0.1949], ["Zr", 0.869, 0.3836, 0.9629], ["O", 0.3601, 0.4326, 0.6848], ["Zr", 0.2792, 0.5163, 0.2745], ["Zr", 0.3698, 0.3408, 0.8583], ["N", 0.0448, 0.2793, 0.9721], ["O", 0.4678, 0.6882, 0.0104], ["Al", 0.8875, 0.7592, 0.5529], ["Zr", 0.2008, 0.7379, 0.5128], ["Zr", 0.9812, 0.1269, 0.1032], ["O", 0.7189, 0.4949, 0.9946], ["N", 0.8885, 0.0286, 0.2362], ["N", 0.9076, 0.0171, 0.9836], ["Zr", 0.3037, 0.0269, 0.0462], ["O", 0.9419, 0.6501, 0.2543], ["O", 0.5747, 0.8864, 0.1719], ["N", 0.2254, 0.4621, 0.9501], ["Al", 0.1105, 0.4372, 0.8359], ["O", 0.211, 0.9095, 0.6287], ["O", 0.7496, 0.7569, 0.9609], ["O", 0.1202, 0.8173, 0.3542], ["Zr", 0.5478, 0.0288, 0.2844], ["O", 0.2599, 0.8635, 0.9537], ["Al", 0.5535, 0.5193, 0.3115], ["N", 0.5483, 0.9285, 0.4498], ["O", 0.5353, 0.2456, 0.5656], ["Al", 0.4279, 0.2873, 0.4622], ["N", 0.8771, 0.8908, 0.4547], ["O", 0.7544, 0.2655, 0.8653], ["O", 0.1595, 0.0361, 0.8157], ["Zr", 0.7305, 0.5558, 0.5922], ["Zr", 0.7548, 0.9574, 0.082], ["Zr", 0.3526, 0.9249, 0.7714], ["Al", 0.1922, 0.3247, 0.0421], ["O", 0.271, 0.3373, 0.1828], ["O", 0.1029, 0.6824, 0.9366], ["O", 0.604, 0.4823, 0.7112], ["Zr", 0.4543, 0.592, 0.7121], ["N", 0.4994, 0.3244, 0.0189], ["Zr", 0.4992, 0.7513, 0.4787], ["Zr", 0.5493, 0.5038, 0.0296], ["O", 0.3423, 0.9003, 0.1929], ["O", 0.8612, 0.4043, 0.3234], ["O", 0.6192, 0.5853, 0.4457], ["O", 0.6179, 0.3635, 0.2669], ["O", 0.6883, 0.1026, 0.364], ["O", 0.4467, 0.6598, 0.3253], ["O", 0.8726, 0.1865, 0.4305], ["O", 0.3804, 0.0589, 0.6315], ["Zr", 0.0713, 0.6273, 0.1178], ["Al", 0.8305, 0.0376, 0.3936], ["O", 0.1361, 0.5525, 0.7135], ["O", 0.8787, 0.6141, 0.4829], ["O", 0.4496, 0.1772, 0.3494], ["O", 0.9605, 0.4817, 0.8311], ["O", 0.0743, 0.1015, 0.5473], ["Zr", 0.8095, 0.0814, 0.8253], ["O", 0.926, 0.5405, 0.052], ["Al", 0.2438, 0.9026, 0.3093], ["Zr", 0.5542, 0.047, 0.5931], ["O", 0.7037, 0.1246, 0.6661], ["O", 0.4448, 0.4934, 0.1759], ["Zr", 0.9854, 0.5085, 0.3786], ["O", 0.4257, 0.4229, 0.3778], ["O", 0.5067, 0.2316, 0.8083], ["O", 0.6641, 0.1154, 0.1348], ["O", 0.1652, 0.3088, 0.7542], ["Zr", 0.2028, 0.4301, 0.5837], ["O", 0.6292, 0.6079, 0.1847], ["N", 0.1348, 0.0368, 0.0829], ["Zr", 0.0441, 0.9716, 0.6783], ["N", 0.2594, 0.6516, 0.141], ["Zr", 0.078, 0.8931, 0.9702], ["O", 0.792, 0.8085, 0.1899], ["O", 0.0377, 0.7616, 0.6057], ["O", 0.278, 0.2133, 0.9629], ["O", 0.3667, 0.6653, 0.5704], ["O", 0.0031, 0.8484, 0.8112], ["Zr", 0.2393, 0.0871, 0.5111], ["Zr", 0.6956, 0.8178, 0.789], ["Zr", 0.5534, 0.1361, 0.9696], ["Zr", 0.7855, 0.6458, 0.1064], ["O", 0.3595, 0.7354, 0.7925], ["Al", 0.0951, 0.1863, 0.837], ["N", 0.8244, 0.6896, 0.6962], ["O", 0.3272, 0.8381, 0.4311], ["O", 0.2234, 0.0535, 0.3455], ["O", 0.0261, 0.8082, 0.1175], ["O", 0.4435, 0.1143, 0.1293], ["Zr", 0.6506, 0.3015, 0.702], ["Zr", 0.9955, 0.6651, 0.77], ["O", 0.854, 0.279, 0.1169], ["N", 0.9631, 0.1445, 0.7402], ["Zr", 0.9259, 0.2555, 0.5836], ["N", 0.6709, 0.9995, 0.9168], ["O", 0.5897, 0.705, 0.6474]]}, "run_times": ["r²SCAN and HSE06 on the channel's crystal in our DFT code (8 atoms): 44 s on 16 vCPUs (Intel Xeon).", "melt, quench and vibrations of the glass with PET-MAD, 6 runs (109 atoms): 1,829 to 2,073 s each on 4 vCPUs (AMD EPYC).", "r²SCAN relaxation of the glass in our DFT code, 6 runs (109 atoms): 206 to 485 s each on 16 vCPUs (AMD EPYC, Intel Xeon).", "levels of the glass in our DFT code, once with HSE06 and twice with dielectric-dependent PBE0, 6 runs (109 atoms): 236 to 750 s each on 16 vCPUs (AMD EPYC, Intel Xeon).", "melt and quench of the insulator on the channel with PET-MAD, 10 runs (239 atoms): 1,208 to 2,000 s each on 16 vCPUs (AMD EPYC).", "r²SCAN relaxation of the stack in our DFT code, 10 runs (239 atoms): 218 to 669 s each on 16 vCPUs (AMD EPYC, Intel Xeon)."]}